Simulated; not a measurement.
{"formula": "Rb3Sc3US8", "space_group": "R-3m", "property": "Bader charges", "method": {"name": "r²SCAN+rVV10, with Bader's analysis of the density", "program": "our DFT code", "known_error": "In our tests on over 100 crystals, our DFT code's and VASP's mean charges of an element differed by 0.01 e in the median, and by about 0.3 e at most, in perchlorates, where our DFT code's match a calculation with all the electrons."}, "notes": ["Sites are numbered by element in the order of the structure's list, and are given only where an element's atoms differ by 0.05 e or more.", "A Bader charge is not an oxidation state: in a salt it's usually smaller, and in an alloy it also counts how the atoms share the space.", "Our own script averages the atoms' charges, and gives any maximum of the density on a bond between two like atoms of a non-metal or metalloid to those atoms.", "The values leave out spin–orbit coupling.", "The remaining notes are on the crystal's structure and ground state.", "A partly filled 5f shell has several states in r²SCAN, and a calculation can end in one that is up to 0.1 eV per atom above the lowest, with another gap and another ranking of the magnetic orders.", "The ground state's moments on uranium are the spins alone, without the orbital moments that spin–orbit coupling brings. The real moments on uranium, and their order, may be quite different, or they may vanish.", "r²SCAN puts the filled 5f levels of uranium too high and the empty ones too low, so the real gap may be much wider than r²SCAN's.", "r²SCAN+rVV10 can choose the wrong magnetic order, or give one to a crystal that really has none."], "caution": "The crystal's structure or ground state is in some doubt; see the notes after the results.", "structure": {"cell": {"a": 7.686, "c": 22.988}, "sites": [["Rb", "9d", 0.5, 0, 0.5], ["Sc", "9e", 0.5, 0, 0], ["U", "3a", 0, 0, 0], ["S", "6c", 0, 0, 0.2726], ["S", "18h", 0.161, 0.839, 0.6046]], "relaxed_in": "r²SCAN+rVV10", "starting_structure": "a calculated one from the Alexandria database"}, "values": {"mean_charges_e": {"Rb": 0.81, "Sc": 1.89, "U": 2.11, "S": -1.28}, "charges_of_unlike_sites_e": {"S1": -1.34, "S2": -1.25}, "mean_basin_volumes_Å3": {"Rb": 27.2, "Sc": 10.3, "U": 19.2, "S": 31.4}}, "ground_state": {"method": "r²SCAN+rVV10", "program": "our DFT code", "energy_above_hull_meV_per_atom": 4, "magnetic_order": "antiferromagnetic"}, "notes_on_the_results": {"notes": ["The basins leave out 2% of the cell, where the density is under 0.001 electrons per bohr³.", "The remaining notes are on the crystal's structure and ground state.", "A distortion to a lower symmetry strains the crystal by up to 0.3%, which is averaged out in the structure that is given."]}, "run_times": {"this_property": ["Our DFT code, r²SCAN+rVV10 single point with Bader charges, with its SCF unconverged (30 atoms, 75 k-points, spin-polarised): 15 min on 16 vCPUs (Intel Xeon).", "Our DFT code, r²SCAN+rVV10 single point with Bader charges (30 atoms, 75 k-points, spin-polarised): 23 min on 32 vCPUs (Intel Xeon).", "Together these used 16 vCPU-hours."]}}